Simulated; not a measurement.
{"formula": "Si", "space_group": "Ia-3", "property": "surface energy and work function", "of": {"face": "(1 0 0)", "termination": "Si, with Si at 1.34 Å beneath it as cut"}, "method": {"name": "r²SCAN on a slab", "program": "dft", "known_error": "In our r²SCAN tests, work functions were 0.2 eV too low on average and up to 0.7 (37 faces of 16 crystals), and five elements' mean surface energies within 21% of measurement; compounds' are untested."}, "notes": ["The surface stress is rough: in our test on one face of a metal, it went from 0.8 to 1.9 N/m with the mesh and the thickness.", "The cut breaks 9.1 Si–Si (2.39 Å) bonds per nm², for the two new faces together.", "The slab is bare and stoichiometric. A learned potential (PET-OMat) chose its cut and starting positions, from which r²SCAN relaxed it. A reconstruction may have been missed, and no other thickness was tried."], "caution": "The crystal's structure or ground state is in some doubt; see the notes after the results.", "structure": {"cell": {"a": 6.647}, "sites": [["Si", "16c", 0.1007, 0.1007, 0.1007]], "relaxed_in": "r²SCAN", "starting_structure": "a calculated one from the Materials Project", "slab": {"atoms": 32, "thickness_A": 13.3, "surface_cell": {"a": 6.65, "b": 6.65, "gamma": 90.0}}}, "values": {"surface_energy_J_per_m2": 1.34, "work_function_eV": 4.98, "tensile_surface_stress_averaged_over_directions_N_per_m": -0.2, "outer_atoms_move_out_from_slab_middle_A": {"Si": {"least": -0.82, "greatest": 0.28}}}, "measured": ["Measured on Si (diamond, Fd-3m): surface energy 1.36 J/m² (single crystal, (100) face).", "Measured on Si (Fd-3m): work function 4.85 eV (single crystal, (100) face, n-type).", "Measured on Si (Fd-3m): work function 4.6 eV (single crystal, (100) face, n-type, low temperature, flat band, photoemission)."], "ground_state": {"method": "r²SCAN", "program": "dft", "energy_above_hull_meV_per_atom": 186, "magnetic_order": "none"}, "notes_on_the_results": {"notes": ["The remaining notes are on the crystal's structure and ground state.", "Another structure of this formula, a measured one (COD 4104917) in space group Fd-3m, lies 186 meV per atom below the crystal.", "The ground state's bands, in r²SCAN, touch or overlap only slightly, and that functional can close a real gap."]}, "run_times": {"this_property": ["The learned potential PET-OMat, first guess at the structure, which DFT may not use (8 atoms): 8 s on 4 vCPUs (AMD EPYC).", "The learned potential PET-OMat, screening and relaxations of candidate slabs, 3 runs (at most 112 atoms): from 61 s (1 face) to 3.4 min (8 faces) on 16 vCPUs, summing to 5.8 min.", "r²SCAN relaxation in a fixed cell, 5 runs (cell with vacuum): from 21 s (24 atoms, 49 k-points, 6 steps) to 32 s (24 atoms, 49 k-points, 12 steps) on 16 vCPUs (AMD EPYC), summing to 2.2 min.", "r²SCAN single point, 5 runs (cell with vacuum): from 16 s (24 atoms, 100 k-points) to 30 s (32 atoms, 60 k-points) on 16 vCPUs (AMD EPYC), summing to 2.0 min.", "r²SCAN single point, 3 runs (8 atoms): from 33 s (1,400 k-points) to 40 s (1,440 k-points) on 4 vCPUs (AMD EPYC), summing to 1.8 min.", "r²SCAN single point with band energies (32 atoms, 60 k-points, bands at 22 k-points, cell with vacuum): 48 s on 16 vCPUs (AMD EPYC).", "Together these used 3.0 vCPU-hours.", "These runs were for 5 cuts of its faces together."]}}